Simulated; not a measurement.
{"formula": "LaPd4Ge", "space_group": "Cmmm", "property": "relaxed structure and formation energy", "method": {"name": "r²SCAN", "program": "dft", "known_error": "On alloys and other crystals with few anions or none in our tests, it missed measured formation enthalpies by 0.05 eV per atom and volumes by 1.5% on average. Its competing phases and elements may have used any of our builds. Put on one zero, their energies agreed within 0.13 meV per atom in nine of ten, but about one magnetic run in fifty ended in another state."}, "notes": ["A learned potential took the relaxation's first steps, and DFT finished it. No distortion of lower symmetry was looked for, except any that an order of spins or orbitals brings, so the crystal may be unstable against one.", "The hull is built from a list of measured and predicted phases of these elements, in the same method. Most of those were relaxed by a learned potential and then loosely by DFT, which in a few left the potential's cell as it was.", "In our tests the cohesive energies of 22 transition metals missed by 0.4 eV per atom on average, and a compound carries its elements' errors in proportion.", "The states at the Fermi level are averaged over about 0.1 eV.", "A label such as Pd1 counts that element's sites, in the structure's order.", "The formation energy is relative to double hcp La, fcc Pd (ferromagnetic in r²SCAN, unlike the real metal; the moments lower that metal by about 10 meV per Pd atom) and diamond Ge.", "Our list of phases has no other structure of this formula, so none was compared."], "structure": {"cell": {"a": 5.622, "b": 8.681, "c": 4.461}, "sites": [["La", "2a", 0, 0, 0], ["Pd", "4f", 0.25, 0.25, 0.5], ["Pd", "4i", 0, 0.3397, 0], ["Ge", "2c", 0.5, 0, 0.5]], "relaxed_in": "r²SCAN", "before_relaxation": {"source": "a guess, made by putting other elements into another crystal's structure, and relaxing or resizing it with learned potentials", "space_group": "Cmmm", "cell": {"a": 5.665, "b": 8.672, "c": 4.445}, "sites": [["La", "2a", 0, 0, 0], ["Pd", "4f", 0.25, 0.25, 0.5], ["Pd", "4i", 0, 0.3409, 0], ["Ge", "2c", 0.5, 0, 0.5]]}}, "values": {"formation_energy_eV_per_atom": -0.785, "energy_above_hull_meV_per_atom": 0, "cohesive_energy_eV_per_atom": 4.82, "band_gap_eV": 0.0, "states_at_fermi_level_per_eV_per_atom": 0.47, "unenhanced_sommerfeld_coefficient_mJ_per_K2_per_mol_of_atoms": 1.1, "density_g_per_cm3": 9.72, "volume_Å3_per_atom": 18.14, "magnetic_order": "none", "dimensions_of_bonding": 3, "is_polar": false, "nearest_neighbours_Å": {"Pd–Ge": 2.59, "La–Pd": 2.95}, "neighbours": {"La": "14 Pd (2 at 2.95, 4 at 3.14 and 8 at 3.41 Å) and 4 Ge at 3.59 Å", "Pd1": "2 Ge at 2.59 Å, 6 Pd (4 at 2.75 and 2 at 2.81 Å) and 4 La at 3.41 Å", "Pd2": "2 Ge at 2.63 Å, 7 Pd (4 at 2.75, 1 at 2.78 and 2 at 3.21 Å) and 3 La (1 at 2.95 and 2 at 3.14 Å)", "Ge": "8 Pd (4 at 2.59 and 4 at 2.63 Å) and 4 La at 3.59 Å [icosahedron]"}, "lowest_mixture_of_other_formulas": [{"formula": "La4Pd12Ge", "space_group": "Im-3m", "share_of_atoms": 0.466, "formation_energy_eV_per_atom": -0.857, "structure_is_by_analogy": true}, {"formula": "La3Pd20Ge6", "space_group": "Fm-3m", "share_of_atoms": 0.306, "formation_energy_eV_per_atom": -0.677, "structure_is_by_analogy": true}, {"formula": "LaPd5Ge3", "space_group": "Pnma", "share_of_atoms": 0.228, "formation_energy_eV_per_atom": -0.737, "structure_is_by_analogy": true}], "energy_above_that_mixture_meV_per_atom": -10}, "notes_on_the_results": {"notes": ["The relaxed crystal is itself among the listed phases, one built by analogy with a form of LaNi₄Si.", "No lower state came from starting with parallel spins."]}, "run_times": {"relaxation_and_ground_state": ["The learned potential PET-MAD, first guess at the structure, which DFT may not use (6 atoms): 9 s on 4 vCPUs (AMD EPYC).", "r²SCAN single point, 5 runs (6 atoms): from 7 s (288 k-points, light settings) to 16 s (768 k-points) on 4 vCPUs (AMD EPYC), summing to 57 s.", "r²SCAN relaxation (6 atoms, 360 k-points, 6 steps): 17 s on 4 vCPUs (AMD EPYC).", "r²SCAN single point with band energies (6 atoms, 420 k-points, bands at 332 k-points): 11 s on 16 vCPUs (AMD EPYC).", "Together these used 8.5 vCPU-minutes."]}}